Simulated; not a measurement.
{"material": "HfO2 with Y on 6.25% of the cation sites and compensating vacancies on 1.56% of the O sites, as a (001) film at -2% biaxial strain", "series": ["Fluorite oxides with 2 Y on cation sites and 1 anion vacancy, in a cell of 32 formula units, as a (001) film at -2% strain: the host changes", "HfO2 with 2 X on cation sites and 1 anion vacancy, in a cell of 32 formula units, as a (001) film at -2% strain: the element X changes", "HfO2 with 2 Y on cation sites and 1 anion vacancy, in a cell of 32 formula units, as a (001) film: the strain changes", "HfO2 with 2n Y on cation sites and n anion vacancies, in a cell of 32 formula units, as a (001) film at -2% strain: the number n changes"], "method": "Plane-wave PAW DFT in our DFT code, with static nuclei, in a neutral periodic cell of 32 formula units, Hf30Y2O63. Structures were searched with the learned potential PET-MAD, which also proposed the steps, and relaxed on r²SCAN+rVV10's forces at the k-point (¼, ¼, ¼). Values in r²SCAN, PBEsol and LDA are each relaxed again in that functional, on its own lattice, and HSE06's are single points on the r²SCAN+rVV10 structures. Energies, gaps and charges are taken on four k-points that include Γ, after a search for lower electronic states, which also tries spin in the main method, and in the others if the gap is narrow. A gap is between the last filled and the first empty level there, a defect's included. The smooth cutoff is centred at 570 eV, or 510 eV in HSE06. The film is a bulk cell with no surfaces, whose plane is held at this strain from the same composition's stress-free polar phase (positive is tensile). It can stretch and shear out of that plane. The polar phase's long axis is a, its polar and spacer layers alternate along b, and its polar axis is c. Space groups are those of the pure oxides. The starting state was tested for a plateau by relaxing its atoms further, towards 0.001 eV/Å, and then its cell if they moved, and any fall of over 0.5 meV per formula unit was kept. The reversed states and any minimum on a route weren't tested so. The cations are in one fixed quasi-random arrangement. Coordinations are Hoppe's effective ones, with their weighted bond lengths. The dopants' and vacancies' sites aren't searched again in the reversed state, so it can differ in energy. Uniform reversal is a climbing elastic band on which the rows of anions along c are held in step, as is the ions' net shift along a and b. The atoms are otherwise free. A barrier is its top over the starting state. That top wasn't tested for a second unstable direction, so a lower way may lie beside it. The polarisation is half the charge that a reversal moves along c, by Berry phases. Those phases, and the images' and the reversed state's energies, are at (¼, ¼, ¼). The steepest slope is the field along c at which the band's own path would run downhill throughout. Nothing is relaxed in a field, so it only estimates the intrinsic coercive field. Real films switch by nuclei and moving walls, at lower fields. The free path holds no atoms, and its barrier depends on the cell's size. It was searched with PET-MAD, on which its way between the saddles rests. The other methods have only the saddle that is highest in the main one.", "known_errors": ["The checks against measurements give mean differences, for r²SCAN+rVV10 unless another method is named. Our marks were set beforehand. A value's is in brackets, and changes between compositions or stresses have to be within 50% of their size, with 80% going the right way.", "The polarisation by the tetragonal route, against spontaneous ones inferred from Y-doped HfO2 films: 12% off on 3 values (mark 20%). This met our marks.", "That polarisation, against √3 times the remanent one of (111) HfO2 films with Ce, Y or Zr: 2.1 times as large on 5 values (mark 20%); the changes are 46% off; 2 of 2 go the right way. This missed our marks. A remanent value counts only the part of a film that is polar and switches.", "The steepest slope of a uniform reversal's energy against its polarisation, on the route where it's least, against the coercive fields along c of (111) HfO2 films with Ce, Y or Zr: 7.7 times as large on 5 values (mark 50%). This missed our marks. Films switch by nuclei and moving walls.", "Barriers have no measured values. Other dopants weren't checked, nor the effects of vacancies or strain.", "VASP's r²SCAN+rVV10 differs by 4% on 22 barriers (of 74 meV per formula unit on average).", "In undoped crystals, on 24 barriers (of 106 meV per formula unit on average), the differences from the RPA are 5% for r²SCAN+rVV10, 7% for r²SCAN, 5% for PBEsol, 9% for LDA and 12% for HSE06.", "The free path is searched twice, the second time harder, and the lower sound one is kept. ", "Our DFT code warns that the Berry phases' mesh is coarse, but 2×2×4 k-points changed 15 polarisations by 0.3% at most.", "Another quasi-random arrangement of the dopants changed 48 uniform barriers by 11% on average, and 37 meV per formula unit at most."], "doubts": ["Some of these results are doubtful; see the notes after them."], "starting_state": {"r²SCAN+rVV10": {"a_b_c_A": [5.14, 4.934, 5.141], "angles_deg": [89.7, 89.9, 90.0], "volume_per_cation_site_A3": 32.59, "by_element": {"Y": {"coordination": 6.3, "bond_A": 2.237, "bader_charge_e": 2.23}, "Hf": {"coordination": 6.7, "bond_A": 2.114, "bader_charge_e": 2.72}, "O": {"coordination": 3.4, "bond_A": 2.117, "bader_charge_e": -1.37}}, "mean_anion_shifts_from_fluorite_A": {"tetragonal_along_a": 0.33, "polar_along_c": 0.284, "antipolar_along_c": 0.284}, "mean_stress_in_the_plane_GPa": -10.0}, "gap_eV": {"r²SCAN+rVV10": 3.8, "HSE06": 4.92}}, "uniform_reversal": {"by the tetragonal structure": {"motion": "The threefold oxygens go back through their fluorite sites, and the same layers end polar.", "barrier_meV_per_formula_unit": {"r²SCAN+rVV10": 62.5, "r²SCAN": 62.6, "PBEsol": 56.7, "LDA": 54.5, "HSE06": 55.6}, "polarisation_uC_per_cm2": {"r²SCAN+rVV10": 54.4, "r²SCAN": 53.2, "PBEsol": 54.7, "LDA": 56.2}, "steepest_slope_as_a_field_there_and_back_MV_per_cm": {"r²SCAN+rVV10": [15.7, 11.1], "r²SCAN": [15.9, 11.1], "PBEsol": [15.1, 10.2], "LDA": [13.5, 10.2]}, "reversed_state's_energy_meV_per_formula_unit": {"r²SCAN+rVV10": 20.8, "r²SCAN": 20.3, "PBEsol": 18.4, "LDA": 19.0}, "r²SCAN+rVV10": {"tetragonal_minimum": "yes", "anions'_mean_travel_against_the_cations_A": 0.557, "effective_charge_of_an_anion_over_that_travel_e": -2.02, "images": {"charge_switched_uC_per_cm2": [0.0, 6.6, 13.6, 21.6, 30.9, 42.8, 54.4, 67.5, 79.6, 87.8, 95.5, 102.6, 108.9], "energy_meV_per_formula_unit": [0.0, 9.7, 31.4, 52.4, 60.6, 53.3, 46.8, 55.1, 62.3, 57.3, 43.5, 27.9, 20.8], "largest_force_left_eV_per_A": 0.03}}, "top": {"r²SCAN+rVV10": {"a_b_c_A": [5.14, 4.934, 5.136], "angles_deg": [91.1, 89.8, 90.0], "volume_per_cation_site_A3": 32.55, "by_element": {"Y": {"coordination": 7.0, "bond_A": 2.257, "bader_charge_e": 2.24}, "Hf": {"coordination": 6.6, "bond_A": 2.116, "bader_charge_e": 2.73}, "O": {"coordination": 3.4, "bond_A": 2.123, "bader_charge_e": -1.37}}, "mean_anion_shifts_from_fluorite_A": {"tetragonal_along_a": 0.257, "polar_along_c": -0.116, "antipolar_along_c": -0.097}, "mean_stress_in_the_plane_GPa": -10.1}, "gap_eV": {"r²SCAN+rVV10": 4.31, "HSE06": 5.45}}}, "with the layers changing roles": {"motion": "The spacer layers turn polar as the polar ones turn into spacers. Halfway is the Pbcn structure, or the tetragonal one where the antipolar shift vanishes.", "barrier_meV_per_formula_unit": {"r²SCAN+rVV10": 70.3, "r²SCAN": 70.5, "PBEsol": 63.8, "LDA": 59.7, "HSE06": 62.9}, "polarisation_uC_per_cm2": {"r²SCAN+rVV10": 55.1, "r²SCAN": 53.5, "PBEsol": 54.7, "LDA": 56.0}, "steepest_slope_as_a_field_there_and_back_MV_per_cm": {"r²SCAN+rVV10": [14.9, 11.6], "r²SCAN": [15.0, 11.3], "PBEsol": [13.8, 10.5], "LDA": [13.3, 10.1]}, "reversed_state's_energy_meV_per_formula_unit": {"r²SCAN+rVV10": 22.9, "r²SCAN": 22.6, "PBEsol": 22.8, "LDA": 24.0}, "antipolar_shift_near_halfway_A": {"r²SCAN+rVV10": 0.01, "r²SCAN": 0.0, "PBEsol": 0.01, "LDA": 0.01}, "r²SCAN+rVV10": {"anions'_mean_travel_against_the_cations_A": 0.564, "effective_charge_of_an_anion_over_that_travel_e": -2.02, "images": {"charge_switched_uC_per_cm2": [0.0, 9.4, 20.4, 33.6, 42.0, 49.2, 53.8, 61.0, 69.0, 77.7, 90.0, 100.9, 110.2], "energy_meV_per_formula_unit": [0.0, 15.8, 47.3, 61.8, 58.6, 54.8, 54.1, 57.7, 65.5, 70.2, 59.5, 35.2, 22.9], "largest_force_left_eV_per_A": 0.04}}, "top": {"r²SCAN+rVV10": {"a_b_c_A": [5.14, 4.934, 5.132], "angles_deg": [90.1, 90.9, 90.0], "volume_per_cation_site_A3": 32.53, "by_element": {"Y": {"coordination": 6.9, "bond_A": 2.253, "bader_charge_e": 2.23}, "Hf": {"coordination": 6.6, "bond_A": 2.115, "bader_charge_e": 2.73}, "O": {"coordination": 3.3, "bond_A": 2.121, "bader_charge_e": -1.37}}, "mean_anion_shifts_from_fluorite_A": {"tetragonal_along_a": 0.256, "polar_along_c": -0.104, "antipolar_along_c": 0.099}, "mean_stress_in_the_plane_GPa": -10.4}, "gap_eV": {"r²SCAN+rVV10": 4.22, "HSE06": 5.34}}}, "across the cation planes": {"motion": "The threefold oxygens go on through a plane of cations, by the Pbcm structure. That moves charge the opposite way to the other two routes.", "barrier_meV_per_formula_unit": {"r²SCAN+rVV10": 145.3, "r²SCAN": 156.2, "PBEsol": 142.9, "LDA": 140.6, "HSE06": 164.6}, "polarisation_uC_per_cm2": {"r²SCAN+rVV10": 66.7, "r²SCAN": 67.5, "PBEsol": 66.7, "LDA": 67.3}, "steepest_slope_as_a_field_there_and_back_MV_per_cm": {"r²SCAN+rVV10": [21.2, 21.3], "r²SCAN": [22.1, 21.6], "PBEsol": [21.6, 21.4], "LDA": [22.2, 22.6]}, "reversed_state's_energy_meV_per_formula_unit": {"r²SCAN+rVV10": 2.6, "r²SCAN": 2.7, "PBEsol": 2.4, "LDA": 2.3}, "r²SCAN+rVV10": {"anions'_mean_travel_against_the_cations_A": 0.697, "effective_charge_of_an_anion_over_that_travel_e": -1.98, "images": {"charge_switched_uC_per_cm2": [0.0, 7.7, 18.8, 33.6, 51.3, 65.8, 77.7, 95.2, 111.8, 125.3, 133.5], "energy_meV_per_formula_unit": [0.0, 10.6, 48.6, 108.8, 136.6, 133.1, 144.9, 124.6, 65.8, 13.6, 2.6], "largest_force_left_eV_per_A": 0.05}}, "top": {"r²SCAN+rVV10": {"a_b_c_A": [5.14, 4.934, 5.107], "angles_deg": [90.2, 90.2, 90.0], "volume_per_cation_site_A3": 32.37, "by_element": {"Y": {"coordination": 6.2, "bond_A": 2.249, "bader_charge_e": 2.23}, "Hf": {"coordination": 6.4, "bond_A": 2.112, "bader_charge_e": 2.71}, "O": {"coordination": 3.2, "bond_A": 2.109, "bader_charge_e": -1.36}}, "mean_anion_shifts_from_fluorite_A": {"tetragonal_along_a": 0.38, "polar_along_c": 0.683, "antipolar_along_c": 0.674}, "mean_stress_in_the_plane_GPa": -5.3}, "gap_eV": {"r²SCAN+rVV10": 3.48, "HSE06": 4.59}}}}, "easiest_uniform_route": {"r²SCAN+rVV10": "by the tetragonal structure", "r²SCAN": "by the tetragonal structure", "PBEsol": "by the tetragonal structure", "LDA": "by the tetragonal structure", "HSE06": "by the tetragonal structure"}, "lowest_free_path_found": {"search": "PET-MAD relaxed 14 paths, towards 3 reversed states. The one that was kept, by its r²SCAN+rVV10 top, began as the route across the cation planes, taken by single rows of oxygen. It has 8 high summits in PET-MAD, of which r²SCAN+rVV10 refined 1.", "barrier_meV_per_formula_unit": {"r²SCAN+rVV10": 30.4, "r²SCAN": 29.6, "PBEsol": 28.1, "LDA": 31.4, "HSE06": 31.5}, "PET-MAD": {"deepest_well_on_the_way_under_both_polar_states_meV_per_formula_unit": 39}, "r²SCAN+rVV10": {"barrier_eV_per_cell": 0.97, "barrier_over_the_lowest_uniform_one": 0.49, "rows_of_oxygen_at_the_top": {"under a fifth of the way": 0, "on their way": 3, "over four fifths of the way": 5}}, "top": {"r²SCAN+rVV10": {"a_b_c_A": [5.14, 4.934, 5.167], "angles_deg": [92.5, 90.3, 90.0], "volume_per_cation_site_A3": 32.72, "by_element": {"Y": {"coordination": 6.4, "bond_A": 2.236, "bader_charge_e": 2.23}, "Hf": {"coordination": 6.6, "bond_A": 2.11, "bader_charge_e": 2.72}, "O": {"coordination": 3.3, "bond_A": 2.111, "bader_charge_e": -1.36}}, "mean_anion_shifts_from_fluorite_A": {"tetragonal_along_a": 0.298, "polar_along_c": 0.868, "antipolar_along_c": 0.862}, "mean_stress_in_the_plane_GPa": -9.2}, "gap_eV": {"r²SCAN+rVV10": 3.99, "HSE06": 5.11}}}, "changes": {"from": "HfO2 with Y on 6.25% of the cation sites and compensating vacancies on 1.56% of the O sites, as a (001) film at 0% biaxial strain", "the barrier to uniform reversal by the tetragonal structure, in meV per formula unit": {"r²SCAN+rVV10": -8.1, "r²SCAN": -8.4, "PBEsol": -9.1, "LDA": -8.6, "HSE06": -10.6, "methods_agree_on_the_sign": "yes"}, "the barrier to uniform reversal with the layers changing roles, in meV per formula unit": {"r²SCAN+rVV10": 4.1, "HSE06": 2.3, "methods_agree_on_the_sign": "yes among these, but there is no value in r²SCAN, PBEsol and LDA", "note": "The other case's record lists a doubt on this."}, "the barrier to uniform reversal across the cation planes, in meV per formula unit": {"r²SCAN+rVV10": -21.2, "r²SCAN": -21.9, "PBEsol": -24.0, "LDA": -24.2, "HSE06": -29.4, "methods_agree_on_the_sign": "yes"}, "the barrier on the lowest free path found, in meV per formula unit": {"r²SCAN+rVV10": -4.0, "r²SCAN": -4.0, "PBEsol": -3.2, "LDA": -2.7, "HSE06": -3.5, "methods_agree_on_the_sign": "yes", "note": "The other case's record lists a doubt on this."}, "the polarisation that reverses by the tetragonal structure, in μC/cm²": {"r²SCAN+rVV10": 5.4, "r²SCAN": 5.8, "PBEsol": 5.2, "LDA": 4.5, "methods_agree_on_the_sign": "yes"}, "the polarisation that reverses across the cation planes, in μC/cm²": {"r²SCAN+rVV10": -0.8, "r²SCAN": -1.1, "PBEsol": -0.5, "LDA": 0.3, "methods_agree_on_the_sign": "too close to tell"}}, "r²SCAN+rVV10_structure_at_the_top_by_the_tetragonal_structure": {"cell_A": [[10.279, 0.0, 0.0], [0.0, 9.867, 0.0], [0.03, -0.201, 10.27]], "fractional_positions": {"Y": "0.9918 0.0044 0.0257; 0.2510 0.5065 0.2762", "Hf": "0.9909 0.0083 0.5299; 0.0172 0.2442 0.2772; 0.0066 0.2499 0.7776; 0.9944 0.5074 0.0259; 0.9922 0.5015 0.5201; 0.0121 0.7521 0.2739; 0.0051 0.7469 0.7778; 0.2561 0.0024 0.2752; 0.2534 0.9988 0.7729; 0.2387 0.2383 0.0124; 0.2396 0.2458 0.5307; 0.2513 0.5069 0.7768; 0.2445 0.7519 0.0223; 0.2378 0.7422 0.5267; 0.4942 0.0016 0.0232; 0.4887 0.0036 0.5281; 0.5140 0.2396 0.2856; 0.4994 0.2523 0.7796; 0.5136 0.5114 0.0128; 0.4932 0.5060 0.5235; 0.5110 0.7418 0.2758; 0.5030 0.7503 0.7700; 0.7643 0.0084 0.2838; 0.7536 0.0098 0.7781; 0.7331 0.2455 0.0336; 0.7373 0.2444 0.5328; 0.7624 0.5058 0.2743; 0.7601 0.5090 0.7734; 0.7420 0.7577 0.0244; 0.7425 0.7473 0.5258", "O": "0.1454 0.1230 0.1503; 0.1100 0.1116 0.3973; 0.1403 0.1128 0.6462; 0.1141 0.1243 0.8929; 0.1114 0.3688 0.1321; 0.1541 0.3598 0.3957; 0.0854 0.3600 0.6316; 0.1555 0.3664 0.8805; 0.1418 0.6230 0.1338; 0.1056 0.6219 0.3979; 0.1412 0.6103 0.6447; 0.1080 0.6183 0.8917; 0.1048 0.8673 0.1435; 0.1700 0.8613 0.3839; 0.0864 0.8606 0.6321; 0.1516 0.8650 0.8838; 0.3886 0.1602 0.1466; 0.3598 0.1346 0.4056; 0.3894 0.1296 0.6566; 0.3568 0.1199 0.8989; 0.4128 0.3872 0.3771; 0.3432 0.3807 0.6437; 0.3963 0.3707 0.9187; 0.3989 0.6168 0.1453; 0.3672 0.6442 0.4068; 0.3896 0.6292 0.6520; 0.3623 0.6257 0.8986; 0.3432 0.8978 0.1222; 0.4207 0.8990 0.3659; 0.3409 0.8848 0.6257; 0.3996 0.8802 0.8786; 0.6379 0.1086 0.1531; 0.6134 0.1091 0.4063; 0.6351 0.1193 0.6551; 0.6017 0.1313 0.9034; 0.5761 0.3623 0.1354; 0.6699 0.3534 0.3772; 0.5866 0.3631 0.6346; 0.6527 0.3787 0.8885; 0.6526 0.6146 0.1378; 0.6098 0.6060 0.3897; 0.6411 0.6156 0.6399; 0.6126 0.6299 0.8861; 0.5832 0.8539 0.1271; 0.6670 0.8533 0.3753; 0.5892 0.8639 0.6329; 0.6466 0.8822 0.8926; 0.8820 0.1476 0.1591; 0.8639 0.1420 0.4072; 0.8881 0.1411 0.6527; 0.8516 0.1454 0.8988; 0.8380 0.3985 0.1109; 0.9184 0.4009 0.3580; 0.8349 0.3994 0.6142; 0.9118 0.4013 0.8636; 0.8979 0.6352 0.1546; 0.8581 0.6370 0.4030; 0.8912 0.6394 0.6509; 0.8588 0.6364 0.9049; 0.8389 0.8883 0.1358; 0.9180 0.8979 0.3750; 0.8324 0.9021 0.6176; 0.8940 0.8868 0.8668"}}, "notes_on_the_results": {"doubts": ["In PET-MAD the free path passes through a structure 39 meV per formula unit below both polar states. The barrier that is given counts from the start, and the climb out of that structure is larger."]}, "run_times": ["tighter r²SCAN+rVV10 relaxations of the phases in our DFT code, 7 runs (95 atoms): 57 to 303 s each on 8 vCPUs (AMD EPYC 9755, Intel Xeon, Intel Xeon 6975P-C).", "one route's r²SCAN+rVV10 relaxations and elastic bands in our DFT code, with starts and steps from PET-MAD, 3 runs (95 atoms): 1,042 to 1,451 s each on 8 vCPUs (AMD EPYC 9755, Intel Xeon 6975P-C).", "a search for paths with PET-MAD, and its r²SCAN+rVV10 saddles in our DFT code, 2 runs (95 atoms): 935 to 1,515 s each on 16 vCPUs (Intel Xeon 6975P-C).", "r²SCAN+rVV10 single points in our DFT code, with a search for lower electronic states and Bader charges (95 atoms): 2,803 s on 8 vCPUs (AMD EPYC 9755).", "the phases, bands and saddle relaxed again in r²SCAN, in our DFT code, with steps from PET-MAD (95 atoms): 3,238 s on 8 vCPUs (Intel Xeon 6975P-C).", "tighter r²SCAN relaxations of the phases in our DFT code (95 atoms): 372 s on 8 vCPUs (AMD EPYC 9755).", "r²SCAN single points in our DFT code, with a search for lower electronic states (95 atoms): 1,000 s on 8 vCPUs (AMD EPYC 9755).", "the phases, bands and saddle relaxed again in PBEsol, in our DFT code, with steps from PET-MAD (95 atoms): 1,947 s on 8 vCPUs (AMD EPYC 9755).", "tighter PBEsol relaxations of the phases in our DFT code (95 atoms): 332 s on 8 vCPUs (AMD EPYC 9755).", "PBEsol single points in our DFT code, with a search for lower electronic states (95 atoms): 294 s on 8 vCPUs (AMD EPYC 9755).", "the phases, bands and saddle relaxed again in LDA, in our DFT code, with steps from PET-MAD (95 atoms): 1,959 s on 8 vCPUs (AMD EPYC 9755).", "tighter LDA relaxations of the phases in our DFT code (95 atoms): 239 s on 8 vCPUs (AMD EPYC 9755).", "LDA single points in our DFT code, with a search for lower electronic states (95 atoms): 285 s on 8 vCPUs (AMD EPYC 9755).", "HSE06 single points in our DFT code, with a search for lower electronic states (95 atoms): 87 s on one H100.", "r²SCAN+rVV10 single points in our DFT code, with a search for lower electronic states and Berry phases (95 atoms): 3,080 s on 8 vCPUs (AMD EPYC 9755).", "r²SCAN single points in our DFT code, with a search for lower electronic states and Berry phases (95 atoms): 2,661 s on 8 vCPUs (AMD EPYC 9755).", "PBEsol single points in our DFT code, with a search for lower electronic states and Berry phases (95 atoms): 763 s on 8 vCPUs (AMD EPYC 9755).", "LDA single points in our DFT code, with a search for lower electronic states and Berry phases (95 atoms): 817 s on 8 vCPUs (AMD EPYC 9755)."]}